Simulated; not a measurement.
{"formula": "MnGeAs2", "space_group": "I-42d", "property": "the band gap in LAK, TASK, mTASK or HLE17, semilocal stand-ins for a hybrid", "method": {"name": "a meta-GGA made for gaps, starting from the crystal as relaxed in r²SCAN", "program": "VASP 6.6.1", "settings": {"functional": "mTASK"}, "run_in": "mTASK", "in_general": "Each meta-GGA is self-consistent on the ground state's structure and magnetic order, without spin–orbit coupling. Against measured gaps, our mean signed errors for s–p semiconductors and for insulators over 4.5 eV were: TASK +0.1 and −0.5 eV, mTASK +0.4 and +0.5, LAK −0.2 and −2.4, HLE17 −0.3 and −1.7, and r²SCAN −0.6 and −2.5. All were low for oxides with empty d shells, and TASK averaged −0.7 in oxides and fluorides. VASP gives the levels, and our own scripts find the band edges. Any check in GPAW calls Libxc through a wrapper of our own for LAK and HLE17, and makes some of its PAW files afresh."}, "values": {"band_gap_in_mTASK_in_eV": 1.8, "excess_of_the_least_direct_gap_over_the_band_gap_in_mTASK_in_eV": 0.24}, "structure": {"cell": {"a": 5.823, "c": 11.066}, "sites": [["Mn", "4a", 0, 0, 0], ["Ge", "4b", 0, 0, 0.5], ["As", "8d", 0.2619, 0.25, 0.125]], "relaxed_in": "r²SCAN", "starting_structure": "a calculated one from the Alexandria database"}, "notes_on_the_results": {"notes": ["Band gap in mTASK, by VASP, on the structure and in the magnetic order that r²SCAN gave: 1.80 eV, indirect, from Γ to the zone-boundary point k = (0, 0, 1). The least direct gap is 2.04 eV, at Γ. Here k is in the reciprocal axes of the conventional cell.", "Band gap in r²SCAN itself, by our DFT code in the ground state: 1.08 eV, indirect, from Γ to the zone-boundary point k = (0, 0, 1).", "Moments within atomic spheres in mTASK: Mn 4.36 μB (r²SCAN has 4.09)."]}, "run_times": {"this_calculation": ["VASP, mTASK ground state and band-edge search, including its r²SCAN start (8 atoms, 75 k-points, spin-polarised): 4.4 min on 16 vCPUs (Intel Xeon)."]}}